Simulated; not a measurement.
{"formula": "Ba4GeSI2", "space_group": "P2/m", "property": "orbital make-up of the electronic states", "method": {"name": "r²SCAN+rVV10, with Löwdin's projections of the states", "program": "our DFT code", "known_error": "In our tests on 61 crystals, our DFT code and VASP agreed within 0.05 eV on a centre and 1 point on a share nine times in ten, but another choice of orbitals often changes a share by 10 to 60% of itself, and typically moves a centre by 0.1 eV, or by 0.3 for an early metal's d and 0.7 for a metal's p."}, "notes": ["Our DFT code projects the states on free atoms' orbitals, made orthogonal by Löwdin's method, and our own script averages over energy, so counts and shares are approximate.", "A shell's centre is the mean energy of the middle 80% of its filled states, over all its element's atoms, and its marks are the means around their 10% and 90% points. Its count includes its share of the bonds, so a formally empty shell has one too.", "Energies are from the Fermi level, and states are counted down to −17 eV. A shell may have gaps between its marks, so its centre is a mean and needn't be a level. Weight in a distant band can pull a mark far out, and the centre too.", "Densities of states are of both spins, and are converged to about 5%, except beside narrow peaks and in dips. Those at the Fermi level are averaged over about 0.1 eV, so beside a steep edge they take in its tail.", "The rest of the states lies in shells that aren't named, such as most elements' outer s, or in no orbital, as between the atoms. Most metals' empty p shells aren't projected on, so their neighbours' counts and shares take in part of that weight.", "The empty d shell of Ba is projected on for the shares, and not for the counts.", "The d shell of Ba is wide enough to take in part of the neighbours' states, so its weight at the Fermi level can be too high.", "These states are calculated without spin–orbit coupling, which would split Ba 5p and I 5p."], "caution": "The crystal's structure or ground state is in some doubt; see the notes after the results.", "structure": {"cell": {"a": 8.149, "b": 4.8, "c": 8.726, "beta": 108.78}, "sites": [["Ba", "2m", 0.2633, 0, 0.7982], ["Ba", "2n", 0.2356, 0.5, 0.2085], ["Ge", "1a", 0, 0, 0], ["S", "1e", 0.5, 0.5, 0], ["I", "1f", 0, 0.5, 0.5], ["I", "1g", 0.5, 0, 0.5]], "relaxed_in": "r²SCAN+rVV10", "starting_structure": "a calculated one from the Alexandria database"}, "values": {"filled_shells": {"Ba 5p": {"electrons_per_atom": 6.0, "centre_eV": -14.18, "lower_mark_eV": -14.8, "upper_mark_eV": -13.6}, "Ge 4s": {"electrons_per_atom": 1.7, "centre_eV": -6.8, "lower_mark_eV": -7.6, "upper_mark_eV": -6.6}, "Ge 4p": {"electrons_per_atom": 4.5, "centre_eV": -0.57, "lower_mark_eV": -1.9, "upper_mark_eV": -0.3}, "S 3p": {"electrons_per_atom": 5.5, "centre_eV": -3.48, "lower_mark_eV": -3.8, "upper_mark_eV": -3.3}, "I 5p": {"electrons_per_atom": 5.7, "centre_eV": -4.83, "lower_mark_eV": -5.3, "upper_mark_eV": -4.4}}, "states_at_the_fermi_level_per_eV_per_atom": 0.062, "mean_states_per_eV_per_atom_in_ranges_from_the_fermi_level": {"−1.5 to 0 eV": 0.5, "−0.3 to 0 eV": 0.34, "0 to 0.3 eV": 0.09, "0 to 1.5 eV": 0.39}, "shares_at_the_fermi_level_percent": {"Ba 5d": 54, "Ge 4p": 41, "I 5p": 1, "the rest": 4}, "states_at_the_fermi_level_per_eV_per_atom_of_its_element": {"Ba 5d": 0.067, "Ge 4s": 0.0, "Ge 4p": 0.2, "S 3p": 0.0, "I 5p": 0.003}}, "ground_state": {"method": "r²SCAN+rVV10", "program": "our DFT code", "energy_above_hull_meV_per_atom": 15, "magnetic_order": "none"}, "repeats": [{"of": "the analysis of the shells", "report": ["Our own script projected VASP's r²SCAN+rVV10 states of our DFT code's structure on free atoms' orbitals, made orthogonal by Löwdin's method, so counts and shares are approximate.", "Filled states per atom, of the shells that this analysis covers, with their centre, and in brackets their mean energies around the 10% and the 90% mark: Ba 5p, 6.0 electrons at −14.16 eV (−14.77 to −13.62); Ge 4s, 1.7 electrons at −6.77 eV (−7.53 to −6.53); Ge 4p, 4.5 electrons at −0.55 eV (−1.89 to −0.24); S 3p, 5.5 electrons at −3.46 eV (−3.74 to −3.33); I 5p, 5.7 electrons at −4.81 eV (−5.24 to −4.38).", "Energies are from the Fermi level, and states are counted down to −17 eV. A shell may have gaps between its marks, and a little weight in a distant band can pull either one far out."]}, {"of": "the analysis of the Fermi level", "report": ["Our own script projected VASP's r²SCAN+rVV10 states of our DFT code's structure on free atoms' orbitals, made orthogonal by Löwdin's method, so counts and shares are approximate.", "States at the Fermi level, per eV and per atom of each element: Ba 5d 0.060, Ge 4s 0.000, Ge 4p 0.230, S 3p 0.000 and I 5p 0.003. So the states there are 49% Ba 5d, 47% Ge 4p, 1% I 5p and 3% in other orbitals. The d shell of Ba is wide enough to take in part of its neighbours' states, so its share can be too high.", "All the states, of both spins, per eV and atom: 0.062 at the Fermi level. Below it they average 0.375 over 0.3 eV and 0.500 over 1.5 eV, and above it 0.079 and 0.383.", "Within 1.5 eV of the Fermi level, and averaged over about 0.1 eV, that density is highest (1.53) at −0.60 eV, and stays above half of that from −0.78 to −0.38 eV. Unaveraged, it is under 0.002, as in a gap or a very light band, from about −3.25 to −1.10 eV."]}], "notes_on_the_results": {"notes": ["Within 1.5 eV of the Fermi level the density of states, per eV and atom and averaged over about 0.1 eV, is highest (1.52) at −0.65 eV. It stays above half of that from −0.83 to −0.38 eV. Unaveraged, it is under 0.002, as in a gap or a very light band, from about −3.27 to −1.13 eV.", "The remaining notes are on the crystal's structure and ground state.", "The ground state's bands, in r²SCAN+rVV10, touch or overlap only slightly, and that functional can close a real gap."]}, "run_times": {"this_property": ["Our DFT code, r²SCAN+rVV10 single point with density of states, 2 runs (8 atoms, 200 k-points, 1,008-point k-mesh for the density of states): 62 to 89 s each on 16 vCPUs (Intel Xeon).", "Of these, the runs added for the analysis of the shells (methods run: r²SCAN+rVV10) used 17 vCPU-minutes.", "Of these, the runs added for the analysis of the Fermi level (methods run: r²SCAN+rVV10) used 24 vCPU-minutes.", "A calculation may also rest on runs that weren't added for it."]}}